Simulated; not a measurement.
{"formula": "Ca2Ir2Si2C", "space_group": "C2/m", "property": "electric field gradients and quadrupole couplings", "method": {"name": "r²SCAN", "program": "dft", "known_error": "These runs use's own PAW data, which differ from the ground state's."}, "notes": ["The gradients are for atoms at rest. Vzz is the tensor's principal value of largest size. A coupling is the size of eQVzz/h, for the isotope's tabulated quadrupole moment Q (Stone, IAEA, INDC(NDS)-0833, 2021).", "Spin–orbit coupling is left out, which can move the gradients at and beside Ir. In our tests it moved some heavy elements' by next to nothing, and Bi's in Bi₂Se₃ by over half."], "caution": "Some of these results are doubtful; see the notes after them.", "values": {"sites": {"Ca": {"Vzz_1e21_V_per_m2": 0.43, "asymmetry": 0.49, "isotope": "43Ca", "quadrupole_coupling_size_MHz": 0.423, "highest_NQR_line_MHz": 0.088}, "Ir": {"Vzz_1e21_V_per_m2": -14.0, "asymmetry": 0.4, "Vzz_axis": "at 22° to its shortest bond (to C)", "isotope": "191Ir", "quadrupole_coupling_size_MHz": 277, "highest_NQR_line_MHz": 142}, "Si": {"Vzz_1e21_V_per_m2": 3.09, "asymmetry": 0.27}, "C": {"Vzz_1e21_V_per_m2": -3.86, "asymmetry": 0.39}}}, "structure": {"cell": {"a": 10.831, "b": 4.065, "c": 7.079, "beta": 129.33}, "sites": [["Ca", "4i", 0.4313, 0, 0.1615], ["Ir", "4i", 0.2013, 0, 0.3093], ["Si", "4i", 0.1477, 0, 0.5939], ["C", "2a", 0, 0, 0]], "relaxed_in": "r²SCAN", "starting_structure": "a calculated one from the Alexandria database"}, "ground_state": {"method": "r²SCAN", "program": "dft", "energy_above_hull_meV_per_atom": 104, "magnetic_order": "none"}, "notes_on_the_results": {"notes": ["By Löwdin's projections in the DFT code, Ir's d orbitals hold 7.89 electrons, and dxy + dx²−y² − (dxz + dyz)/2 − dz² is +0.20, with z along the axis of Vzz. These counts move charge from anions to cations, so they compare only between sites with like neighbours, and to about 0.03 electron. A positive imbalance makes Vzz more positive, but uneven p orbitals, which aren't counted, often outweigh it.", "The gradient at Ir is less sure than the known error says.", "At Ca, Si and C, a coarser mesh of k-points may change the gradient by up to a quarter, or by 0.04 × 10²¹ V/m² where it is small."]}, "run_times": {"this_property": ["r²SCAN single point with electric field gradients (7 atoms, 3,200 k-points): 1.7 min on 4 vCPUs (Intel Xeon).", "r²SCAN single point with electric field gradients on a coarser k-mesh as a check (7 atoms, 1,728 k-points): 2.1 min on 4 vCPUs (Intel Xeon).", "r²SCAN single point (7 atoms, 720 k-points): 35 s on 4 vCPUs (Intel Xeon).", "Together these used 18 vCPU-minutes."]}}